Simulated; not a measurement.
{"formula": "YRuO3", "space_group": "Pnma", "property": "shifts of the vibrations at Γ with pressure", "method": {"name": "harmonic modes at Γ, from force constants by displacements in r²SCAN, in cells with 1% less and more volume, with the shape and atoms relaxed, in the same magnetic order", "program": "The DFT code, with our own scripts for the modes and their slopes", "known_error": "We haven't tested a magnet's slopes against measurement, but in 14 insulators without moments, half of 62 measured slopes, all under 10 cm⁻¹ per GPa, were met within 0.4."}, "notes": ["A Grüneisen parameter is −d ln ν/d ln V, and a slope is that times the frequency over the bulk modulus, both at zero pressure and 0 K.", "In our tests, two codes' Grüneisen parameters differed by up to 0.15 for lines above 170 cm⁻¹, and mostly by up to 0.4 for those from 90 to 150, and none under 90 was compared. For a line near 90 cm⁻¹ that pressure softens fast, they were −5.9 and −4.4.", "Polar modes are taken at their transverse frequencies.", "The remaining notes are on the crystal's structure and ground state.", "r²SCAN can choose the wrong magnetic order, or give one to a crystal that really has none."], "caution": "The crystal's structure or ground state is in some doubt; see the notes after the results.", "structure": {"cell": {"a": 5.897, "b": 7.504, "c": 5.167}, "sites": [["Y", "4c", 0.081, 0.25, 0.4677], ["Ru", "4a", 0, 0, 0], ["O", "4c", 0.4403, 0.25, 0.6303], ["O", "8d", 0.1877, 0.5583, 0.6774]], "relaxed_in": "r²SCAN", "starting_structure": "a calculated one from the Materials Cloud three-dimensional crystals database, as copied in the data set Massive Atomic Diversity"}, "values": {"highest_mode_slope_cm-1_per_GPa": 5.6, "highest_mode_gruneisen_parameter": 1.74, "least_gruneisen_parameter_of_modes_from_50_cm-1": 0.6, "modes": [{"frequency_cm-1": 103, "symmetry": "Au", "allowed_in": "neither Raman nor infrared", "gruneisen_parameter": 3.4, "slope_cm-1_per_GPa": 1.8, "kinetic_energy_and_motion": "Y 66%, Ru 17%, O 17%"}, {"frequency_cm-1": 128, "symmetry": "B3u", "allowed_in": "infrared", "gruneisen_parameter": 1.6, "slope_cm-1_per_GPa": 1.1, "kinetic_energy_and_motion": "Y 58%, Ru 36%"}, {"frequency_cm-1": 129, "symmetry": "B2g", "allowed_in": "Raman", "gruneisen_parameter": 2.0, "slope_cm-1_per_GPa": 1.3, "kinetic_energy_and_motion": "Y 92%"}, {"frequency_cm-1": 139, "symmetry": "Au", "allowed_in": "neither Raman nor infrared", "gruneisen_parameter": 1.0, "slope_cm-1_per_GPa": 0.7, "kinetic_energy_and_motion": "Ru 60%, Y 25%"}, {"frequency_cm-1": 146, "symmetry": "B2u", "allowed_in": "infrared", "gruneisen_parameter": 1.7, "slope_cm-1_per_GPa": 1.3, "kinetic_energy_and_motion": "Ru 68%, O 27%"}, {"frequency_cm-1": 148, "symmetry": "Ag", "allowed_in": "Raman", "gruneisen_parameter": 1.7, "slope_cm-1_per_GPa": 1.3, "kinetic_energy_and_motion": "Y 94%"}, {"frequency_cm-1": 152, "symmetry": "B1g", "allowed_in": "Raman", "gruneisen_parameter": 3.6, "slope_cm-1_per_GPa": 2.8, "kinetic_energy_and_motion": "Y 61%, O 39%"}, {"frequency_cm-1": 152, "symmetry": "B1u", "allowed_in": "infrared", "gruneisen_parameter": 1.4, "slope_cm-1_per_GPa": 1.1, "kinetic_energy_and_motion": "Y 54%, Ru 38%"}, {"frequency_cm-1": 155, "symmetry": "B3g", "allowed_in": "Raman", "gruneisen_parameter": 3.2, "slope_cm-1_per_GPa": 2.5, "kinetic_energy_and_motion": "Y 92%"}, {"frequency_cm-1": 163, "symmetry": "Au", "allowed_in": "neither Raman nor infrared", "gruneisen_parameter": 0.6, "slope_cm-1_per_GPa": 0.5, "kinetic_energy_and_motion": "Ru 83%"}, {"frequency_cm-1": 173, "symmetry": "B2u", "allowed_in": "infrared", "gruneisen_parameter": 2.12, "slope_cm-1_per_GPa": 1.9, "kinetic_energy_and_motion": "Y 54%, Ru 38%"}, {"frequency_cm-1": 174, "symmetry": "B1u", "allowed_in": "infrared", "gruneisen_parameter": 2.09, "slope_cm-1_per_GPa": 1.9, "kinetic_energy_and_motion": "Y 58%, Ru 32%"}, {"frequency_cm-1": 179, "symmetry": "Ag", "allowed_in": "Raman", "gruneisen_parameter": 2.29, "slope_cm-1_per_GPa": 2.1, "kinetic_energy_and_motion": "Y 92%"}, {"frequency_cm-1": 202, "symmetry": "B3u", "allowed_in": "infrared", "gruneisen_parameter": 1.63, "slope_cm-1_per_GPa": 1.7, "kinetic_energy_and_motion": "Y 49%, Ru 43%"}, {"frequency_cm-1": 223, "symmetry": "B2g", "allowed_in": "Raman", "gruneisen_parameter": 1.62, "slope_cm-1_per_GPa": 1.8, "kinetic_energy_and_motion": "Y 94%"}, {"frequency_cm-1": 224, "symmetry": "B3u", "allowed_in": "infrared", "gruneisen_parameter": 1.65, "slope_cm-1_per_GPa": 1.9, "kinetic_energy_and_motion": "Ru 89%"}, {"frequency_cm-1": 224, "symmetry": "Au", "allowed_in": "neither Raman nor infrared", "gruneisen_parameter": 1.47, "slope_cm-1_per_GPa": 1.7, "kinetic_energy_and_motion": "O 58%, Ru 42%"}, {"frequency_cm-1": 232, "symmetry": "B2u", "allowed_in": "infrared", "gruneisen_parameter": 0.99, "slope_cm-1_per_GPa": 1.2, "kinetic_energy_and_motion": "Ru 92%"}, {"frequency_cm-1": 243, "symmetry": "B1u", "allowed_in": "infrared", "gruneisen_parameter": 1.44, "slope_cm-1_per_GPa": 1.8, "kinetic_energy_and_motion": "Ru 96%"}, {"frequency_cm-1": 265, "symmetry": "B3u", "allowed_in": "infrared", "gruneisen_parameter": 1.21, "slope_cm-1_per_GPa": 1.6, "kinetic_energy_and_motion": "Y 47%, Ru 46%"}, {"frequency_cm-1": 271, "symmetry": "B3g", "allowed_in": "Raman", "gruneisen_parameter": 1.58, "slope_cm-1_per_GPa": 2.2, "kinetic_energy_and_motion": "O 94%"}, {"frequency_cm-1": 276, "symmetry": "B1g", "allowed_in": "Raman", "gruneisen_parameter": 1.78, "slope_cm-1_per_GPa": 2.5, "kinetic_energy_and_motion": "O 69%, Y 31%"}, {"frequency_cm-1": 285, "symmetry": "Au", "allowed_in": "neither Raman nor infrared", "gruneisen_parameter": 1.55, "slope_cm-1_per_GPa": 2.2, "kinetic_energy_and_motion": "Ru 65%, O 31%"}, {"frequency_cm-1": 289, "symmetry": "Ag", "allowed_in": "Raman", "gruneisen_parameter": 1.81, "slope_cm-1_per_GPa": 2.6, "kinetic_energy_and_motion": "O 94%"}, {"frequency_cm-1": 289, "symmetry": "B1u", "allowed_in": "infrared", "gruneisen_parameter": 1.46, "slope_cm-1_per_GPa": 2.1, "kinetic_energy_and_motion": "O 77%, Ru 18%"}, {"frequency_cm-1": 297, "symmetry": "B2u", "allowed_in": "infrared", "gruneisen_parameter": 1.69, "slope_cm-1_per_GPa": 2.5, "kinetic_energy_and_motion": "O 73%, Ru 27%"}, {"frequency_cm-1": 312, "symmetry": "B1u", "allowed_in": "infrared", "gruneisen_parameter": 1.14, "slope_cm-1_per_GPa": 1.8, "kinetic_energy_and_motion": "Ru 39%, Y 37%, O 25%"}, {"frequency_cm-1": 324, "symmetry": "B2g", "allowed_in": "Raman", "gruneisen_parameter": 1.5, "slope_cm-1_per_GPa": 2.5, "kinetic_energy_and_motion": "O 94%"}, {"frequency_cm-1": 351, "symmetry": "B3u", "allowed_in": "infrared", "gruneisen_parameter": 1.68, "slope_cm-1_per_GPa": 3.0, "kinetic_energy_and_motion": "O 94%"}, {"frequency_cm-1": 353, "symmetry": "Ag", "allowed_in": "Raman", "gruneisen_parameter": 0.87, "slope_cm-1_per_GPa": 1.6, "kinetic_energy_and_motion": "O 97%"}, {"frequency_cm-1": 363, "symmetry": "B2g", "allowed_in": "Raman", "gruneisen_parameter": 0.81, "slope_cm-1_per_GPa": 1.5, "kinetic_energy_and_motion": "O 96%"}, {"frequency_cm-1": 415, "symmetry": "B1g", "allowed_in": "Raman", "gruneisen_parameter": 1.08, "slope_cm-1_per_GPa": 2.3, "kinetic_energy_and_motion": "O 94%"}, {"frequency_cm-1": 448, "symmetry": "Ag", "allowed_in": "Raman", "gruneisen_parameter": 1.09, "slope_cm-1_per_GPa": 2.5, "kinetic_energy_and_motion": "O 97%"}, {"frequency_cm-1": 457, "symmetry": "B3u", "allowed_in": "infrared", "gruneisen_parameter": 0.99, "slope_cm-1_per_GPa": 2.3, "kinetic_energy_and_motion": "O 88%; stretches Ru–O"}, {"frequency_cm-1": 466, "symmetry": "B1u", "allowed_in": "infrared", "gruneisen_parameter": 0.86, "slope_cm-1_per_GPa": 2.0, "kinetic_energy_and_motion": "O 87%"}, {"frequency_cm-1": 467, "symmetry": "B3g", "allowed_in": "Raman", "gruneisen_parameter": 1.16, "slope_cm-1_per_GPa": 2.7, "kinetic_energy_and_motion": "O 99%"}, {"frequency_cm-1": 477, "symmetry": "B2u", "allowed_in": "infrared", "gruneisen_parameter": 1.35, "slope_cm-1_per_GPa": 3.3, "kinetic_energy_and_motion": "O 94%; stretches Ru–O"}, {"frequency_cm-1": 478, "symmetry": "Ag", "allowed_in": "Raman", "gruneisen_parameter": 1.39, "slope_cm-1_per_GPa": 3.4, "kinetic_energy_and_motion": "O 98%"}, {"frequency_cm-1": 480, "symmetry": "Au", "allowed_in": "neither Raman nor infrared", "gruneisen_parameter": 0.91, "slope_cm-1_per_GPa": 2.2, "kinetic_energy_and_motion": "O 90%"}, {"frequency_cm-1": 483, "symmetry": "B3u", "allowed_in": "infrared", "gruneisen_parameter": 1.47, "slope_cm-1_per_GPa": 3.6, "kinetic_energy_and_motion": "O 92%"}, {"frequency_cm-1": 495, "symmetry": "B2g", "allowed_in": "Raman", "gruneisen_parameter": 1.22, "slope_cm-1_per_GPa": 3.0, "kinetic_energy_and_motion": "O 97%"}, {"frequency_cm-1": 510, "symmetry": "B1u", "allowed_in": "infrared", "gruneisen_parameter": 1.22, "slope_cm-1_per_GPa": 3.2, "kinetic_energy_and_motion": "O 89%"}, {"frequency_cm-1": 527, "symmetry": "B2g", "allowed_in": "Raman", "gruneisen_parameter": 1.18, "slope_cm-1_per_GPa": 3.1, "kinetic_energy_and_motion": "O 100%"}, {"frequency_cm-1": 529, "symmetry": "Au", "allowed_in": "neither Raman nor infrared", "gruneisen_parameter": 1.85, "slope_cm-1_per_GPa": 5.0, "kinetic_energy_and_motion": "O 88%; stretches Ru–O"}, {"frequency_cm-1": 538, "symmetry": "B1u", "allowed_in": "infrared", "gruneisen_parameter": 1.42, "slope_cm-1_per_GPa": 3.9, "kinetic_energy_and_motion": "O 87%; stretches Ru–O"}, {"frequency_cm-1": 539, "symmetry": "B3u", "allowed_in": "infrared", "gruneisen_parameter": 1.35, "slope_cm-1_per_GPa": 3.7, "kinetic_energy_and_motion": "O 89%; stretches Ru–O"}, {"frequency_cm-1": 554, "symmetry": "B2u", "allowed_in": "infrared", "gruneisen_parameter": 1.72, "slope_cm-1_per_GPa": 4.8, "kinetic_energy_and_motion": "O 83%, Ru 16%; stretches Ru–O"}, {"frequency_cm-1": 558, "symmetry": "B1u", "allowed_in": "infrared", "gruneisen_parameter": 1.36, "slope_cm-1_per_GPa": 3.9, "kinetic_energy_and_motion": "O 97%; stretches Ru–O"}, {"frequency_cm-1": 562, "symmetry": "B3g", "allowed_in": "Raman", "gruneisen_parameter": 1.63, "slope_cm-1_per_GPa": 4.6, "kinetic_energy_and_motion": "O 100%; stretches Ru–O"}, {"frequency_cm-1": 563, "symmetry": "B1g", "allowed_in": "Raman", "gruneisen_parameter": 1.55, "slope_cm-1_per_GPa": 4.4, "kinetic_energy_and_motion": "O 99%; stretches Ru–O"}, {"frequency_cm-1": 566, "symmetry": "B2g", "allowed_in": "Raman", "gruneisen_parameter": 1.61, "slope_cm-1_per_GPa": 4.6, "kinetic_energy_and_motion": "O 100%; stretches Ru–O"}, {"frequency_cm-1": 569, "symmetry": "Ag", "allowed_in": "Raman", "gruneisen_parameter": 1.5, "slope_cm-1_per_GPa": 4.3, "kinetic_energy_and_motion": "O 100%; stretches Ru–O"}, {"frequency_cm-1": 574, "symmetry": "Au", "allowed_in": "neither Raman nor infrared", "gruneisen_parameter": 2.21, "slope_cm-1_per_GPa": 6.4, "kinetic_energy_and_motion": "O 87%; stretches Ru–O"}, {"frequency_cm-1": 575, "symmetry": "B2u", "allowed_in": "infrared", "gruneisen_parameter": 2.19, "slope_cm-1_per_GPa": 6.4, "kinetic_energy_and_motion": "O 89%; stretches Ru–O"}, {"frequency_cm-1": 578, "symmetry": "B3u", "allowed_in": "infrared", "gruneisen_parameter": 1.37, "slope_cm-1_per_GPa": 4.0, "kinetic_energy_and_motion": "O 87%; stretches Ru–O"}, {"frequency_cm-1": 605, "symmetry": "B3g", "allowed_in": "Raman", "gruneisen_parameter": 1.91, "slope_cm-1_per_GPa": 5.8, "kinetic_energy_and_motion": "O 100%; stretches Ru–O"}, {"frequency_cm-1": 629, "symmetry": "B1g", "allowed_in": "Raman", "gruneisen_parameter": 1.74, "slope_cm-1_per_GPa": 5.6, "kinetic_energy_and_motion": "O 99%; stretches Ru–O"}], "bulk_modulus_GPa": 197, "percent_change_of_axes_for_1_percent_of_volume": {"a": 0.09, "b": 0.39, "c": 0.52}}, "ground_state": {"method": "r²SCAN", "program": "dft", "energy_above_hull_meV_per_atom": 76, "magnetic_order": "antiferromagnetic"}, "notes_on_the_results": {"notes": ["A separate calculation of its harmonic spectrum, by frozen waves, found no imaginary mode at its own wavevectors.", "The remaining notes are on the crystal's structure and ground state.", "Without a U, the gap in r²SCAN of a compound with moments on an open d shell can be several times too narrow.", "The ground state leaves out spin–orbit coupling, which is strong on Ru, and can change or remove the moments, and with them the order and any gap."]}, "run_times": {"this_property": ["r²SCAN relaxation in a fixed cell, 8 runs (20 atoms, 160 k-points, spin-polarised): from 21 s (1 step) to 81 s (4 steps) on 16 vCPUs (AMD EPYC), summing to 4.7 min.", "r²SCAN finite-difference Γ-point phonons with their ground state, 3 runs (20 atoms, 160 k-points, spin-polarised): 21 to 24 min each on 16 vCPUs (AMD EPYC), summing to 68 min.", "Together these used 19 vCPU-hours."]}}